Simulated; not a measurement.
{"formula": "CuAgZn2", "space_group": "P4/mmm", "property": "surface energy and work function", "of": {"face": "(0 0 1)", "terminations": ["Ag, with Zn at 1.80 Å beneath it as cut", "Zn, with Cu at 1.43 Å beneath it as cut"]}, "method": {"name": "r²SCAN on a slab", "program": "dft", "known_error": "In our r²SCAN tests, work functions were 0.2 eV too low on average and up to 0.7 (37 faces of 16 crystals), and five elements' mean surface energies within 21% of measurement; compounds' are untested."}, "notes": ["The surface stress is rough: in our test on one face of a metal, it went from 0.8 to 1.9 N/m with the mesh and the thickness.", "The cut breaks 46.4 Ag–Zn (2.75 Å) bonds per nm², for the two new faces together.", "The slab's two sides differ, so its energy and stress are their means, and any pair of numbers is in the order of the terminations.", "The slab is bare and stoichiometric. A learned potential (PET-OMat) chose its cut and starting positions, from which r²SCAN relaxed it, with its middle held. A reconstruction may have been missed, and no other thickness was tried."], "values": {"mean_surface_energy_J_per_m2": 1.15, "work_function_eV": [4.26, 3.92], "mean_tensile_surface_stress_averaged_over_directions_N_per_m": 1.7, "outer_atoms_move_out_from_slab_middle_A": [{"Ag": -0.05}, {"Zn": -0.02}]}, "structure": {"cell": {"a": 2.937, "c": 6.476}, "sites": [["Cu", "1a", 0, 0, 0], ["Ag", "1b", 0, 0, 0.5], ["Zn", "2h", 0.5, 0.5, 0.2215]], "relaxed_in": "r²SCAN", "starting_structure": "a calculated one from the Alexandria database", "slab": {"atoms": 8, "thickness_A": 13.0, "surface_cell": {"a": 2.94, "b": 2.94, "gamma": 90.0}}}, "ground_state": {"method": "r²SCAN", "program": "dft", "energy_above_hull_meV_per_atom": 24, "magnetic_order": "none"}, "notes_on_the_results": {"notes": ["Another cut of this face gives 1.35 J/m²."]}, "run_times": {"this_property": ["The learned potential PET-OMat, first guess at the structure, which DFT may not use (4 atoms): 8 s on 4 vCPUs (Intel Xeon).", "The learned potential PET-OMat, screening and relaxations of candidate slabs, 3 runs (at most 112 atoms): from 31 s (1 face) to 1.9 min (14 faces) on 16 vCPUs, summing to 3.2 min.", "r²SCAN relaxation in a fixed cell (28 atoms, 65 k-points, cell with vacuum, 5 steps): 86 s on 4 vCPUs (Intel Xeon 6975P-C).", "r²SCAN single point, 3 runs: from 6 s (4 atoms, 3,971 k-points) to 80 s (28 atoms, 133 k-points, cell with vacuum) on 4 vCPUs (AMD EPYC), summing to 1.8 min.", "r²SCAN relaxation in a fixed cell (8 atoms, 169 k-points, cell with vacuum, 5 steps): 16 s on 4 vCPUs (Intel Xeon).", "r²SCAN relaxation in a fixed cell, 3 runs (cell with vacuum): from 18 s (16 atoms, 91 k-points, 4 steps) to 34 s (20 atoms, 78 k-points, 4 steps) on 16 vCPUs, summing to 77 s.", "r²SCAN single point, 3 runs: from 19 s (8 atoms, 361 k-points, cell with vacuum) to 31 s (8 atoms, 2,185 k-points) on 4 vCPUs (Intel Xeon), summing to 69 s.", "r²SCAN single point, 4 runs: from 12 s (16 atoms, 190 k-points, cell with vacuum) to 41 s (40 atoms, 95 k-points, cell with vacuum) on 16 vCPUs, summing to 94 s.", "Together these used 1.9 vCPU-hours.", "These runs were for 5 cuts of its faces together."]}}